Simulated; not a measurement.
{"formula": "NiO2", "space_group": "P6_3mc", "property": "second-order optical susceptibility", "method": {"name": "r²SCAN perturbation theory to third order, for the electrons at low frequency with the ions held, on the structure from r²SCAN+U+rVV10 (U = 2.4 eV on Ni)", "program": "The DFT code, with our own scripts for the figures over directions", "known_error": "In our tests on CdTe, ZnGeP₂, GaAs and ZnO, whose gaps in r²SCAN are under 1.5 eV, the largest entries were 1.2, 1.2, 1.35 and 3.2 times those measured with infrared light (ZnO's by Zu et al., arXiv:2304.14532), and a smaller entry was far rougher."}, "notes": ["The response has local fields but no excitons, and keeps r²SCAN's own gap, which is about 1.4 eV on its k-mesh, though a mesh can miss the band edges.", "d is half of χ⁽²⁾, in Voigt's notation with x along a and z along c. Symmetry, and Kleinman's at low frequency, gives the entries that aren't listed, and all change sign in the inverted crystal.", "A powder's d is Kurtz and Perry's root mean square over orientations, which ignores phase matching. The largest d is a size, without its sign.", "The remaining notes are on the crystal's structure and ground state.", "In a compound of low-spin Fe, Co or Ni without moments, the gap in r²SCAN+U+rVV10 can be too wide as well as too narrow."], "values": {"powder_d_pm_per_V": 5.19, "largest_d_with_pump_and_harmonic_polarised_alike_pm_per_V": 6.03, "light_polarised_for_that_d": "at θ = 56° from z, at any φ", "d_pm_per_V": {"d31": -5.42, "d33": 1.25}, "refractive_indices_for_light_polarised": {"across c": 3.646, "along c": 2.091}, "miller_ratio_pm_per_V": 0.006}, "structure": {"cell": {"a": 2.77, "c": 8.703}, "sites": [["Ni", "2b", "1/3", "2/3", 0], ["O", "2a", 0, 0, 0.1085], ["O", "2b", "1/3", "2/3", 0.3916]], "relaxed_in": "r²SCAN+U+rVV10 (U = 2.4 eV on Ni)", "starting_structure": "a calculated one from the Alexandria database"}, "ground_state": {"method": "r²SCAN+U+rVV10", "program": "dft", "energy_above_hull_meV_per_atom": 155, "magnetic_order": "none"}, "notes_on_the_results": {"notes": ["Miller's ratio is the powder's d over the cube of the mean linear susceptibility. The run bounds its own numerical error at 0.01 pm/V in an entry of d.", "The third order and the refractive indices are calculated without the U, so their gap is usually narrower than the ground state's, and the electrons' response may be too large. With the U the electrons' mean linear susceptibility is 8.70, against 9.32 without it, which by Miller's rule would multiply χ⁽²⁾ by about 0.81. Only with the U was the least direct gap checked to be wide enough for us to rely on the third order. The tests that give the known error had no crystal that needs a U."]}, "run_times": {"this_property": ["r²SCAN DFPT Raman tensors and χ⁽²⁾ with their ground state (6 atoms, 192 k-points, 484-point k-mesh for the density and further k-points of its own for the field's response): 30 s on 16 vCPUs (AMD EPYC)."]}}